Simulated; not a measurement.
{"formula": "YScN2", "space_group": "R-3m", "property": "refractive index and optical absorption", "method": {"name": "r²SCAN by independent particles, moved to HSE06's gap, without excitons, local fields, phonons or spin–orbit coupling", "program": "dft", "known_error": "In our tests on 54 crystals with direct gaps over 1.2 eV, it missed the refractive index measured below the gap by 3% on average, while Abbe numbers were about a quarter too high, and absorption near the edge was often only half the measured."}, "notes": ["Coordinates of k are in the reciprocal axes of the conventional cell."], "caution": "The crystal's structure or ground state is in some doubt; see the notes after the results.", "values": {"refractive_index_at_long_wavelengths": 2.93, "electronic_permittivity": 8.58, "refractive_index_at_589_nm": 3.37, "refractive_index_at_589_nm_by_polarisation": {"across c": 3.38, "along c": 3.35}, "birefringence_at_long_wavelengths": 0.02, "birefringence_at_589_nm": 0.026, "abbe_number": null, "onset_of_direct_absorption_at_1_per_μm_eV": 1.71, "onset_above_band_gap_eV": 0.76, "onset_of_direct_absorption_at_10_per_μm_eV": 1.85, "direct_absorption_at_589_nm_per_μm": 17, "efficiency_of_an_ideal_solar_cell_0.5_μm_thick_by_direct_absorption_percent": 13.0}, "structure": {"cell": {"a": 3.326, "c": 16.288}, "sites": [["Y", "3a", 0, 0, 0], ["Sc", "3b", 0, 0, 0.5], ["N", "6c", 0, 0, 0.2452]], "relaxed_in": "r²SCAN", "starting_structure": "a calculated one from the Materials Project"}, "ground_state": {"method": "r²SCAN", "program": "dft", "energy_above_hull_meV_per_atom": 59, "magnetic_order": "none"}, "notes_on_the_results": {"notes": ["Every transition is moved up by 0.64 eV, which makes the least direct gap 1.71 eV, as in HSE06. The band gap in HSE06 is 0.95 eV, and without phonons nothing is absorbed between the two.", "The transition across r²SCAN's least direct gap, at the zone-boundary point k = (0, 0.5, 1), is allowed: its Kane energy 2|p|²/m is 1.87 eV, as a mean over polarisations (0.92 across c and 3.8 along c). Another strong transition lies only 0.06 eV higher, and isn't counted.", "The polarisations' onsets lie close together: their spread, from where one reaches 1 per μm to where all do, is 0.01 eV.", "Up to 9 eV, the mean ε₂, smoothed, has peaks of 6.1 at 3.8 eV and 8.4 at 7.2 eV.", "Light of 589 nm lies above the direct gap, so the index there is the real part of a complex one, which we haven't tested and which can change fast with the wavelength. The mean index doesn't rise from 656 nm to 486, where it is 3.62 and 3.05, so it has no Abbe number.", "Sunlight (AM1.5G) offers 50.9 mA/cm² above the band gap of 0.95 eV, of which a film 500 nm thick on a mirror, with no reflection at its front, absorbs 21.9 by direct transitions. With only the radiative loss of a perfect absorber with that gap, a film's efficiency would be 13.0%. With so indirect a gap a real film also absorbs with a phonon's help, as silicon does, and could be far more efficient.", "The onsets share the error of HSE06's gap. In our tests on 27 semiconductors to which it gave under 1 eV, HSE06 missed the measured gap by 0.2 eV on average.", "The remaining notes are on the crystal's structure and ground state.", "In r²SCAN, a gap as narrow as this crystal's is often half the real one, or less."]}, "run_times": {"this_property": ["HSE06 single point (4 atoms, 256 k-points): 5 s on 16 vCPUs (AMD EPYC).", "r²SCAN single point with independent-particle optics, 2 runs (4 atoms, 784 k-points): 3 s (1 k-point for the optics, 16 empty bands) and 43 s (23 empty bands) on 4 vCPUs (AMD EPYC).", "Together these used 4.4 vCPU-minutes."]}}